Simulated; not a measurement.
{"formula": "ZnPt2AuO6", "space_group": "Cmmm", "property": "surface energy and work function", "of": {"face": "(1 1 0)", "terminations": ["2 O, with ZnPt at 0.88 Å beneath it as cut", "O, with PtAu at 0.46 Å beneath it as cut"]}, "method": {"name": "r²SCAN on a slab", "program": "dft", "known_error": "In our r²SCAN tests, work functions were 0.2 eV too low on average and up to 0.7 (37 faces of 16 crystals), and five elements' mean surface energies within 21% of measurement; compounds' are untested."}, "notes": ["The surface stress is rough: in our test on one face of a metal, it went from 0.8 to 1.9 N/m with the mesh and the thickness.", "The cut breaks 5.0 Au–O (1.99 Å), 5.0 Pt–O (2.04 Å) and 5.0 Zn–O (2.43 Å) bonds per nm², for the two new faces together.", "The slab's two sides differ, so its energy and stress are their means, and any pair of numbers is in the order of the terminations.", "The slab is bare and stoichiometric. A learned potential (PET-OMat) chose its cut and starting positions, from which r²SCAN relaxed it, with its middle held. A reconstruction may have been missed, and no other thickness was tried.", "The values leave out spin–orbit coupling."], "values": {"mean_surface_energy_J_per_m2": 1.06, "work_function_eV": [7.44, 5.68], "mean_tensile_surface_stress_averaged_over_directions_N_per_m": 7.4, "outer_atoms_move_out_from_slab_middle_A": [{"O": {"least": -0.2, "greatest": 0.01}}, {"O": 0.26}]}, "structure": {"cell": {"a": 7.059, "b": 10, "c": 3.295}, "sites": [["Zn", "2a", 0, 0, 0], ["Pt", "4f", 0.25, 0.25, 0.5], ["Au", "2b", 0.5, 0, 0], ["O", "4j", 0, 0.1472, 0.5], ["O", "8p", 0.211, 0.3685, 0]], "relaxed_in": "r²SCAN", "starting_structure": "a calculated one, made by putting other elements into a structure from the Materials Project or the Crystallography Open Database and relaxing it with the learned potential PET-OMat", "slab": {"atoms": 30, "thickness_A": 17.3, "surface_cell": {"a": 3.3, "b": 6.12, "gamma": 90.0}}}, "ground_state": {"method": "r²SCAN", "program": "dft", "energy_above_hull_meV_per_atom": 72, "magnetic_order": "none"}, "run_times": {"this_property": ["The learned potential PET-OMat, first guess at the structure, which DFT may not use (10 atoms): 7 s on 4 vCPUs (Intel Xeon).", "The learned potential PET-OMat, screening and relaxations of candidate slabs, 3 runs (at most 112 atoms): from 97 s (1 face) to 8.9 min (13 faces) on 16 vCPUs (AMD EPYC), summing to 13 min.", "r²SCAN relaxation in a fixed cell, 4 runs (cell with vacuum): from 34 s (30 atoms, 66 k-points, 6 steps) to 7.9 min (60 atoms, 36 k-points, 8 steps) on 16 vCPUs, summing to 10 min.", "r²SCAN single point, 8 runs: from 11 s (10 atoms, 1,536 k-points) to 2.4 min (60 atoms, 81 k-points, cell with vacuum) on 16 vCPUs, summing to 6.7 min.", "Together these used 8.0 vCPU-hours.", "These runs were for 4 cuts of its faces together."]}}